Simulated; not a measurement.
{"formula": "Gd2CdS4", "space_group": "Fd-3m", "property": "refractive index and optical absorption", "method": {"name": "r²SCAN+rVV10 by independent particles, moved to HSE06's gap, without excitons, local fields, phonons or spin–orbit coupling", "program": "dft", "known_error": "We have no test on magnets, and in our tests on 54 other crystals with direct gaps over 1.2 eV, it missed the refractive index measured below the gap by 3% on average."}, "notes": ["The onsets share the error of HSE06's gap. In our tests on 150 semiconductors to which it gave 1 to 4 eV, HSE06 missed the measured gap by 0.3 eV on average, and was up to about 1 eV too narrow in ionic ones.", "The remaining notes are on the crystal's structure and ground state.", "The gap in r²SCAN+rVV10 is typically 20 to 30% too narrow, by our tests.", "r²SCAN+rVV10 can choose the wrong magnetic order, or give one to a crystal that really has none."], "caution": "Some of these results are doubtful; see the notes after them.", "values": {"refractive_index_at_long_wavelengths": 2.38, "electronic_permittivity": 5.68, "refractive_index_at_589_nm": 2.56, "abbe_number": null, "onset_of_direct_absorption_at_1_per_μm_eV": 2.87, "onset_above_band_gap_eV": 0.88, "onset_of_direct_absorption_at_10_per_μm_eV": 3.55, "direct_absorption_at_589_nm_per_μm": 0.66, "efficiency_of_an_ideal_solar_cell_0.5_μm_thick_by_direct_absorption_percent": 13.5}, "structure": {"origin_choice": 2, "cell": {"a": 11.294}, "sites": [["Gd", "16c", 0, 0, 0], ["Cd", "8b", 0.375, 0.375, 0.375], ["S", "32e", 0.244, 0.244, 0.244]], "relaxed_in": "r²SCAN+rVV10", "starting_structure": "a guess, made by putting other elements into another crystal's structure, and relaxing or resizing it with learned potentials"}, "ground_state": {"method": "r²SCAN+rVV10", "program": "dft", "energy_above_hull_meV_per_atom": 42, "magnetic_order": "antiferromagnetic"}, "notes_on_the_results": {"notes": ["Every transition is moved up by 0.53 eV, which makes the least direct gap 2.00 eV, as in HSE06. That is also its band gap.", "The transition across r²SCAN+rVV10's least direct gap, at Γ, is allowed: its Kane energy 2|p|²/m is 1.01 eV, as a mean over polarisations. That is summed over the 3 transitions within about 0.03 eV of the lowest.", "Direct absorption that is under 1 per μm, but can still matter in a thick piece, begins at the least direct gap of 2.00 eV.", "Some polarisation reaches 1 per μm at 2.79 eV, and at 2.99 eV all of them do, a spread of 0.20 eV.", "Up to 9 eV, the mean ε₂, smoothed by 0.1 eV, has peaks of 7.6 at 4.6 eV and 9.1 at 7.5 eV.", "Light of 589 nm lies above the direct gap, so the index there is the real part of a complex one, which we haven't tested and which can change fast with the wavelength. The mean index rises by 0.1079 from 656 to 486 nm, for an Abbe number of 14.5, which doesn't count, since the crystal absorbs at or near those wavelengths.", "Sunlight (AM1.5G) offers 14.7 mA/cm² above the band gap of 2.00 eV, of which a film 500 nm thick on a mirror, with no reflection at its front, absorbs 8.7. With only the radiative loss of a perfect absorber with that gap, a film's efficiency would be 13.5%.", "In a magnet one shift for all transitions is crude, and those within an ion's own shell, which colour many such crystals, are missing. Its magnetic order, with its orbitals, has less symmetry than the given structure, and so adds to any difference between polarisations. Domains, or warmth, would average that part out. r²SCAN+rVV10 misplaces the f levels of Gd, so the transitions from or to them are unreliable.", "The order of its spins splits polarisations that the given structure makes alike, so the spread of the onsets is unsure, and the birefringence may owe something to that order.", "The remaining notes are on the crystal's structure and ground state.", "Learned potentials relaxed some other structures of this formula and put them higher, and DFT didn't calculate them, so one may still be lower."]}, "run_times": {"this_property": ["HSE06 single point with band energies (14 atoms, 3×3×3 k-mesh, bands at 3 k-points, spin-polarised): 55 s on 16 vCPUs (Intel Xeon).", "r²SCAN+rVV10 single point with independent-particle optics (14 atoms, 5×5×5 k-mesh, 194 bands, k·p interpolation between the k-points, spin-polarised): 75 s on 16 vCPUs (Intel Xeon).", "r²SCAN+rVV10 single point with independent-particle optics (14 atoms, 5×5×5 k-mesh, 1 k-point for the optics, 70 empty bands, spin-polarised): 74 s on 16 vCPUs (Intel Xeon).", "Together these used 54 vCPU-minutes."]}}